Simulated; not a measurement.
{"formula": "Pd6CuAl2", "space_group": "Fmmm", "property": "relaxed structure and formation energy", "method": {"name": "r²SCAN", "program": "dft", "known_error": "On alloys and other crystals with few anions or none in our tests, it missed measured formation enthalpies by 0.05 eV per atom and volumes by 1.5% on average. Its competing phases and elements may have used any of our builds. Put on one zero, their energies agreed within 0.13 meV per atom in nine of ten, but about one magnetic run in fifty ended in another state."}, "notes": ["A learned potential took the relaxation's first steps, and DFT finished it. No distortion of lower symmetry was looked for, except any that an order of spins or orbitals brings, so the crystal may be unstable against one.", "The hull is built from a list of measured and predicted phases of these elements, in the same method. Most of those were relaxed by a learned potential and then loosely by DFT, which in a few left the potential's cell as it was.", "In our tests the cohesive energies of 22 transition metals missed by 0.4 eV per atom on average, and a compound carries its elements' errors in proportion.", "The states at the Fermi level are averaged over about 0.1 eV.", "A label such as Pd1 counts that element's sites, in the structure's order.", "The formation energy is relative to fcc Pd (ferromagnetic in r²SCAN, unlike the real metal; the moments lower that metal by about 10 meV per Pd atom), fcc Cu and fcc Al.", "Our list of phases has no other structure of this formula, so none was compared."], "structure": {"cell": {"a": 4.07, "b": 10.243, "c": 12.185}, "sites": [["Pd", "8h", 0, 0.3432, 0], ["Pd", "16m", 0, 0.1506, 0.1692], ["Cu", "4a", 0, 0, 0], ["Al", "8i", 0, 0, 0.3406]], "relaxed_in": "r²SCAN", "before_relaxation": {"source": "a calculated one from the Alexandria database", "space_group": "Fmmm", "cell": {"a": 4.115, "b": 10.357, "c": 12.322}, "sites": [["Pd", "8h", 0, 0.343, 0], ["Pd", "16m", 0, 0.1505, 0.1695], ["Cu", "4a", 0, 0, 0], ["Al", "8i", 0, 0, 0.3411]]}}, "values": {"formation_energy_eV_per_atom": -0.614, "energy_above_hull_meV_per_atom": 0, "cohesive_energy_eV_per_atom": 4.58, "band_gap_eV": 0.0, "states_at_fermi_level_per_eV_per_atom": 0.3, "unenhanced_sommerfeld_coefficient_mJ_per_K2_per_mol_of_atoms": 0.71, "density_g_per_cm3": 9.89, "volume_Å3_per_atom": 14.11, "magnetic_order": "none", "dimensions_of_bonding": 3, "is_polar": false, "nearest_neighbours_Å": {"Pd–Al": 2.52, "Pd–Cu": 2.58}, "neighbours": {"Pd1": "2 Al at 2.52 Å, 2 Cu at 2.59 Å and 8 Pd (2 at 2.79, 2 at 2.85 and 4 at 2.90 Å)", "Pd2": "3 Al (2 at 2.56 and 1 at 2.60 Å), 1 Cu at 2.58 Å and 8 Pd at 2.83 to 2.90 Å", "Cu": "8 Pd (4 at 2.58 and 4 at 2.59 Å) and 4 Al at 2.81 Å [distorted cuboctahedron]", "Al": "8 Pd (2 at 2.52, 4 at 2.56 and 2 at 2.60 Å), 2 Cu at 2.81 Å and 2 Al at 3.00 Å [distorted cuboctahedron]"}, "lowest_mixture_of_other_formulas": [{"formula": "Pd4CuAl", "space_group": "Cmmm", "share_of_atoms": 0.667, "formation_energy_eV_per_atom": -0.502, "structure_is_by_analogy": true}, {"formula": "Pd2Al", "space_group": "Pnma", "share_of_atoms": 0.333, "formation_energy_eV_per_atom": -0.828, "structure_is_from": "the Materials Project"}], "energy_above_that_mixture_meV_per_atom": -3}, "notes_on_the_results": {"notes": ["The relaxed crystal is itself among the listed phases, one from Alexandria.", "No lower state came from starting with parallel spins."]}, "run_times": {"relaxation_and_ground_state": ["The learned potential PET-MAD, first guess at the structure, which DFT may not use (9 atoms): 15 s on 4 vCPUs (AMD EPYC).", "r²SCAN single point, 5 runs (9 atoms): from 11 s (81 k-points, spin-polarised) to 24 s (768 k-points) on 4 vCPUs, summing to 82 s.", "r²SCAN relaxation, 2 runs (9 atoms, 6 steps): 11 s (324 k-points) and 20 s (768 k-points) on 16 vCPUs (AMD EPYC).", "r²SCAN single point with band energies (9 atoms, 375 k-points, bands at 345 k-points): 18 s on 16 vCPUs (AMD EPYC).", "Together these used 20 vCPU-minutes."]}}